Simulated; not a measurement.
{"formula": "ZrSnTe", "space_group": "P4/nmm", "property": "Mössbauer parameters", "of": {"nucleus": "119Sn"}, "method": {"name": "r²SCAN", "program": "dft", "known_error": "In our tests its isomer shifts missed 27 measured ones by 0.12 mm/s on average, and its splittings were typically a quarter off, and too large for tin(II)."}, "notes": ["The parameters are for atoms at rest. The splitting has the sign of eQVzz, for the excited nucleus's tabulated quadrupole moment Q of −132 mb (Stone, IAEA, INDC(NDS)-0833, 2021).", "The isomer shift is against CaSnO₃ or SnO₂, from the density at the nucleus by a straight line that is fitted to measured shifts. How well it ranks similar crystals hasn't been tested.", "Spin–orbit coupling is left out, which can move the gradients at and beside Sn and Te. In our tests it moved some heavy elements' by next to nothing, and Bi's in Bi₂Se₃ by over half."], "structure": {"origin_choice": 2, "cell": {"a": 4.095, "c": 8.786}, "sites": [["Zr", "2c", 0.25, 0.25, 0.2635], ["Sn", "2a", 0.75, 0.25, 0], ["Te", "2c", 0.25, 0.25, 0.6198]], "relaxed_in": "r²SCAN", "starting_structure": "a calculated one from the Materials Project"}, "values": {"sites": {"Sn": {"isomer_shift_mm_per_s": 1.85, "quadrupole_splitting_mm_per_s": 1.55, "Vzz_1e21_V_per_m2": -18.7, "asymmetry": 0, "Vzz_axis": "along c"}}}, "ground_state": {"method": "r²SCAN", "program": "dft", "energy_above_hull_meV_per_atom": 0, "magnetic_order": "none"}, "notes_on_the_results": {"notes": ["By Löwdin's projections, Sn's valence shell holds 1.34 s and 2.84 p electrons, of which the p orbital along the axis of Vzz holds 1.15 electrons, and the two across it 0.85 each on average. These counts move charge from anions to cations, so they compare only between sites with like neighbours, and to about 0.03 electron. They can explain a change of tens of percent in a gradient, but no smaller one. In a few test crystals an s electron was worth about +3.6 mm/s of shift, and a p electron −0.4."]}, "run_times": {"this_property": ["r²SCAN single point with electric field gradients (6 atoms, 2,700 k-points): 8 s on 16 vCPUs (AMD EPYC).", "r²SCAN single point with electric field gradients (6 atoms, 1,210 k-points): 12 s on 4 vCPUs (AMD EPYC).", "r²SCAN single point (6 atoms, 576 k-points): 10 s on 4 vCPUs (AMD EPYC).", "Together these used 3.6 vCPU-minutes."]}}